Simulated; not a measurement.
{"material": "amorphous SiO₂/largely crystalline HfO₂ with an oxide layer of 75% Dy and 25% Sr", "family": "dipole layers between amorphous silica and largely crystalline hafnia", "design": {"dopant": "Dy", "codopant": "Sr", "share": 25}, "added_cations_1e14_per_cm2": {"Dy": 5.44, "Sr": 1.81}, "method": "Learned potentials made this structure. NEP89 quenched the two films, and PET-MAD relaxed them, and then, with every mass set to 25 u, melted the middle of the stack at 5000 K, held it at 3200 K for 4.5 ps, cooled it to 1400 K in 9 ps and then to 100 K, and relaxed it. r²SCAN in our DFT code at 500 eV (PAW, Γ point, dipole correction) then relaxed it for up to 12 steps, towards 0.12 eV/Å. Atoms tagged 0 stayed where the potentials put them, and those tagged 2 moved as one body. The undoped stacks' and crystalline oxides' values were calculated beforehand in our DFT code, with the same PAW files. A threshold shift is the vacuum step of a blank, which is the same stack with a layer of HfO₂, less this stack's. The learned potential is poor for open 4f shells, so it melted Y in place of Dy, and only the DFT relaxation tells the two apart. There Dy is trivalent, with its 4f electrons held in the core, so their levels are left out of the gap.", "check_against_measurements": "This method missed its check: for six elements, differences between mean shifts were 0.32 V off, where 0.25 was allowed and predicting no change gives 0.44. That supports a large change's direction, and not its size. The other quantities are unchecked. Measured with Dy alone, in other stacks: about −0.25 V from a 1 nm cap, of which an unknown share reached the interface (Van Elshocht et al., Journal of Vacuum Science and Technology B 27, 209, 2009). Measured with Sr alone, in other stacks: the most negative of five caps of unknown dose (Kirsch et al., Applied Physics Letters, 2008), whose shifts were 0.25 to 0.6 V in size (Sivasubramani et al., VLSI Symposium 2007).", "limits": "There is no silicon channel, gate metal or fixed charge, and the layer was put at the interface by hand. The potentials have no explicit long-range electrostatics. PET-MAD's energies favour large dipoles more than r²SCAN's do, so it probably exaggerates differences between layers. The slab's free faces can set its gap. The melt's height is fixed by an assumed volume for each oxide, which the added thickness mostly repeats.", "note": "This is one small glass. Its step scatters from glass to glass by 0.6 to 1.2 V, depending on the layer, so only the mean of many is a prediction. A state's shares are as our DFT code divides it among the atoms, and another division would give other shares.", "caution": "Some of these results are doubtful; see the notes after them.", "zero_of_the_shifts": "The blank only adds HfO₂ to HfO₂, which should shift nothing, yet its vacuum step lies 0.26 ± 0.05 V from that of the stack with no layer, for an unknown cause. So the zero of these shifts is unsure by about that much, and those from the blank were mostly more negative than the measured ones.", "threshold_shift_of_all_cells_V": {"mean": -0.654, "standard_error": 0.077, "cells": 128, "mean_from_the_stack_with_no_layer": -0.39}, "r2SCAN": {"vacuum_step_hafnia_less_silica_eV": -2.071, "slab_gap_eV": 3.986, "highest_filled_state_shares": {"Si": 0.04, "O": 0.95, "Hf": 0.0, "Dy": 0.0, "Sr": 0.01}, "lowest_empty_state_shares": {"Si": 0.0, "O": 0.39, "Hf": 0.61, "Dy": 0.0, "Sr": 0.0}, "threshold_shift_V": 0.218, "largest_force_left_eV_per_angstrom": 0.182, "dopants": {"Dy": {"effective_coordination_number": 5.21, "oxygen_bond_angstrom": 2.258, "share_of_its_oxygens_on_Si": 0.5, "share_of_its_oxygens_on_Hf": 0.58}, "Sr": {"effective_coordination_number": 4.43, "oxygen_bond_angstrom": 2.5, "share_of_its_oxygens_on_Si": 0.9, "share_of_its_oxygens_on_Hf": 0.4}}, "Si_O_Si_bridges": 37, "oxygens_on_one_Si": 22, "O_O_bonds": 0}, "structure_from_the_learned_potentials": {"cell_angstrom": [10.5, 10.5, 29.0], "elements": "Si Si Si O O O O O Si O O O O O O O O O Si O Si O O O Si O O O O O Si O Si O O Si Si O Si Si Si O O O Si O O O Si O O Si O Si Si O O O O O O O O Si O O O Si Si O Si Si Hf O O Hf Hf O Hf O O O O O O Hf O Hf O Hf Hf O O Hf Hf O O O O Hf O O Hf O O O O Hf Hf Hf O Hf O O O O O Hf O O O O O Hf O Hf Hf O Hf O O O Hf O Hf O O O O O Hf O O O O O Dy Dy O O Dy O O O Dy Sr Sr O Dy O O Dy O", "tags": "1010001100100101101101001010101101011000111101100110110100011001010110001221222122211212222212121222111211211122111121211121212211112222212111211111111111111111111", "positions_angstrom": [[3.929, 9.932, 12.856], [5.356, 6.507, 5.759], [5.706, 1.245, 8.955], [4.18, 5.397, 5.598], [1.628, 4.806, 5.526], [1.114, 8.47, 7.693], [5.093, 1.723, 10.363], [1.162, 3.876, 13.878], [8.049, 5.33, 5.97], [6.78, 2.412, 8.423], [10.148, 1.186, 16.401], [6.089, 2.103, 5.906], [2.906, 4.525, 7.822], [10.229, 9.13, 16.824], [0.042, 10.028, 5.894], [7.505, 3.355, 11.502], [9.098, 4.7, 14.058], [6.75, 5.894, 5.165], [2.949, 5.573, 9.06], [5.12, 9.364, 11.962], [1.043, 8.726, 6.1], [5.492, 7.866, 9.718], [2.514, 9.02, 5.541], [9.442, 9.755, 8.227], [0.251, 1.876, 9.396], [4.476, 9.098, 7.445], [3.564, 8.65, 13.822], [7.927, 3.803, 6.479], [8.711, 10.026, 14.444], [8.487, 1.21, 6.676], [0.319, 4.726, 10.235], [1.242, 1.014, 10.326], [0.017, 8.71, 8.85], [0.062, 4.786, 11.801], [3.513, 2.834, 5.885], [0.692, 10.432, 16.564], [8.515, 2.099, 11.522], [0.571, 7.324, 5.44], [4.574, 1.642, 6.258], [4.758, 7.742, 8.279], [2.045, 5.15, 14.265], [9.262, 1.769, 10.078], [6.552, 10.412, 9.027], [10.415, 10.232, 12.328], [0.358, 5.767, 5.879], [0.829, 3.356, 9.564], [0.821, 9.014, 10.221], [5.62, 6.753, 7.341], [9.351, 6.058, 8.405], [1.514, 5.766, 9.848], [9.323, 4.976, 9.58], [4.083, 9.208, 5.864], [4.041, 5.136, 10.181], [5.046, 4.358, 14.332], [9.804, 0.37, 7.098], [9.557, 7.458, 9.18], [4.896, 7.964, 5.139], [0.142, 5.61, 7.5], [4.504, 1.344, 7.863], [7.594, 0.843, 12.043], [5.905, 3.487, 15.442], [0.369, 1.413, 7.802], [4.37, 0.25, 5.44], [10.148, 3.956, 13.151], [9.456, 5.36, 5.144], [1.816, 9.981, 15.516], [3.315, 7.041, 8.445], [1.127, 10.227, 11.262], [9.454, 9.244, 13.215], [8.207, 6.273, 7.291], [3.06, 4.377, 6.198], [7.349, 2.369, 6.887], [6.29, 7.688, 18.459], [9.862, 5.163, 23.804], [6.365, 7.97, 23.86], [8.007, 10.185, 19.758], [1.115, 9.121, 23.429], [9.864, 10.413, 23.806], [8.112, 3.871, 23.433], [8.015, 8.842, 18.166], [1.114, 7.651, 22.038], [1.112, 5.127, 21.846], [2.862, 5.164, 23.8], [3.238, 7.752, 16.194], [6.725, 8.414, 15.941], [2.864, 1.288, 22.33], [2.305, 6.375, 13.252], [8.115, 9.12, 23.433], [6.36, 2.721, 23.861], [6.362, 1.284, 22.335], [1.113, 3.871, 23.428], [8.111, 2.4, 22.047], [6.51, 0.711, 15.859], [2.864, 6.537, 22.33], [7.873, 4.95, 19.603], [4.622, 10.377, 21.848], [6.415, 0.972, 20.165], [2.864, 7.974, 23.856], [4.619, 5.128, 21.848], [4.614, 3.871, 23.43], [2.954, 3.674, 20.201], [6.12, 3.864, 19.247], [1.315, 9.964, 19.853], [8.114, 7.65, 22.044], [5.602, 5.74, 13.71], [8.511, 3.475, 18.331], [8.112, 5.124, 21.85], [8.038, 9.928, 16.31], [4.658, 10.268, 19.641], [2.966, 5.961, 16.996], [4.616, 7.652, 22.042], [9.861, 1.285, 22.333], [2.973, 9.041, 19.715], [0.876, 3.29, 18.628], [10.467, 8.168, 13.942], [6.297, 6.276, 20.175], [8.113, 10.375, 21.85], [9.816, 2.015, 18.26], [6.363, 5.161, 23.807], [2.815, 1.04, 20.219], [4.682, 6.41, 18.102], [9.862, 5.825, 20.033], [1.112, 10.376, 21.846], [1.831, 7.982, 14.665], [9.866, 7.973, 23.856], [2.779, 2.4, 18.684], [4.617, 9.121, 23.431], [1.111, 2.4, 22.039], [1.304, 5.018, 19.782], [3.531, 4.148, 17.854], [8.049, 0.849, 18.005], [7.894, 6.278, 18.133], [6.365, 6.535, 22.334], [4.614, 2.402, 22.041], [9.862, 6.536, 22.332], [6.364, 10.411, 23.809], [2.865, 10.414, 23.799], [1.323, 6.229, 18.133], [2.861, 2.723, 23.854], [5.074, 9.273, 17.915], [4.525, 5.046, 19.692], [4.462, 1.382, 18.174], [9.864, 2.723, 23.858], [9.801, 1.082, 20.071], [10.091, 8.931, 19.782], [4.519, 0.491, 13.928], [4.728, 9.454, 15.789], [6.344, 2.406, 17.542], [6.321, 8.94, 20.055], [3.496, 4.705, 15.002], [6.355, 1.67, 13.825], [2.859, 6.22, 20.257], [9.679, 2.468, 12.644], [4.932, 3.298, 13.078], [5.483, 3.645, 10.949], [7.837, 6.626, 14.14], [4.209, 7.01, 11.83], [1.414, 6.026, 15.519], [9.835, 7.425, 18.276], [2.552, 10.136, 12.023], [1.37, 0.536, 18.031], [6.894, 9.353, 10.779], [8.335, 8.447, 12.35]]}, "structure_after_r2SCAN": {"cell_angstrom": [10.5, 10.5, 29.0], "elements": "Si Si Si O O O O O Si O O O O O O O O O Si O Si O O O Si O O O O O Si O Si O O Si Si O Si Si Si O O O Si O O O Si O O Si O Si Si O O O O O O O O Si O O O Si Si O Si Si Hf O O Hf Hf O Hf O O O O O O Hf O Hf O Hf Hf O O Hf Hf O O O O Hf O O Hf O O O O Hf Hf Hf O Hf O O O O O Hf O O O O O Hf O Hf Hf O Hf O O O Hf O Hf O O O O O Hf O O O O O Dy Dy O O Dy O O O Dy Sr Sr O Dy O O Dy O", "tags": "1010001100100101101101001010101101011000111101100110110100011001010110001221222122211212222212121222111211211122111121211121212211112222212111211111111111111111111", "positions_angstrom": [[3.901, 9.793, 12.819], [5.356, 6.507, 5.759], [5.764, 1.146, 8.868], [4.18, 5.397, 5.598], [1.628, 4.806, 5.526], [1.114, 8.47, 7.693], [5.237, 1.473, 10.353], [1.382, 3.454, 13.555], [8.049, 5.33, 5.97], [6.78, 2.412, 8.423], [10.105, 0.595, 16.063], [6.089, 2.103, 5.906], [2.906, 4.525, 7.822], [10.251, 8.514, 16.488], [0.042, 10.028, 5.894], [7.551, 3.304, 11.423], [9.382, 4.382, 14.168], [6.75, 5.894, 5.165], [2.97, 5.562, 9.061], [5.388, 9.609, 12.179], [1.043, 8.726, 6.1], [5.463, 7.917, 9.734], [2.514, 9.02, 5.541], [9.442, 9.755, 8.227], [0.266, 1.867, 9.378], [4.476, 9.098, 7.445], [3.59, 8.319, 13.491], [7.927, 3.803, 6.479], [8.766, 9.447, 14.183], [8.487, 1.21, 6.676], [0.338, 4.715, 10.247], [1.233, 0.992, 10.323], [0.017, 8.71, 8.85], [0.022, 4.735, 11.816], [3.513, 2.834, 5.885], [0.657, 9.854, 16.221], [8.539, 2.033, 11.415], [0.571, 7.324, 5.44], [4.574, 1.642, 6.258], [4.758, 7.742, 8.279], [2.252, 4.731, 13.959], [9.249, 1.742, 9.955], [6.642, 10.337, 8.792], [10.556, 10.062, 12.326], [0.358, 5.767, 5.879], [0.845, 3.341, 9.589], [0.864, 8.959, 10.184], [5.62, 6.753, 7.341], [9.351, 6.058, 8.405], [1.551, 5.736, 9.878], [9.345, 4.986, 9.591], [4.083, 9.208, 5.864], [4.116, 5.076, 10.117], [5.185, 3.91, 14.106], [9.804, 0.37, 7.098], [9.556, 7.459, 9.163], [4.896, 7.964, 5.139], [0.142, 5.61, 7.5], [4.504, 1.344, 7.863], [7.687, 0.722, 11.88], [5.987, 2.972, 15.185], [0.369, 1.413, 7.802], [4.37, 0.25, 5.44], [10.294, 3.702, 13.082], [9.456, 5.36, 5.144], [1.779, 9.464, 15.159], [3.315, 7.041, 8.445], [1.202, 10.164, 11.198], [9.581, 8.88, 12.904], [8.207, 6.273, 7.291], [3.06, 4.377, 6.198], [7.349, 2.369, 6.887], [6.309, 7.053, 18.184], [9.867, 4.495, 23.455], [6.37, 7.302, 23.51], [8.015, 9.542, 19.415], [1.121, 8.453, 23.079], [9.869, 9.744, 23.456], [8.118, 3.202, 23.084], [8.004, 8.213, 17.813], [1.119, 6.983, 21.689], [1.117, 4.458, 21.497], [2.868, 4.495, 23.45], [3.258, 7.299, 15.903], [6.704, 7.902, 15.522], [2.869, 0.619, 21.98], [2.562, 5.954, 12.966], [8.121, 8.452, 23.084], [6.366, 2.052, 23.511], [6.368, 0.616, 21.986], [1.118, 3.203, 23.079], [8.116, 1.731, 21.697], [6.526, 0.161, 15.544], [2.87, 5.869, 21.981], [7.877, 4.318, 19.271], [4.627, 9.708, 21.498], [6.416, 0.341, 19.822], [2.87, 7.305, 23.506], [4.624, 4.459, 21.499], [4.619, 3.202, 23.081], [2.982, 3.018, 19.888], [6.111, 3.249, 18.901], [1.303, 9.329, 19.494], [8.12, 6.982, 21.695], [5.79, 5.257, 13.439], [8.512, 2.84, 18.036], [8.118, 4.455, 21.5], [8.014, 9.345, 15.984], [4.655, 9.662, 19.312], [2.992, 5.488, 16.702], [4.622, 6.983, 21.692], [9.867, 0.616, 21.983], [2.964, 8.42, 19.344], [0.864, 2.653, 18.331], [10.562, 7.692, 13.491], [6.294, 5.637, 19.852], [8.118, 9.706, 21.501], [9.818, 1.388, 17.933], [6.368, 4.493, 23.458], [2.812, 0.403, 19.866], [4.72, 5.81, 17.767], [9.867, 5.189, 19.694], [1.117, 9.708, 21.497], [1.882, 7.521, 14.337], [9.872, 7.304, 23.507], [2.782, 1.791, 18.351], [4.623, 8.453, 23.081], [1.117, 1.732, 21.69], [1.308, 4.392, 19.412], [3.408, 3.627, 17.568], [8.053, 0.229, 17.691], [7.888, 5.654, 17.824], [6.37, 5.866, 21.984], [4.62, 1.733, 21.691], [9.868, 5.867, 21.982], [6.369, 9.743, 23.46], [2.87, 9.745, 23.449], [1.301, 5.65, 17.8], [2.867, 2.055, 23.505], [5.126, 8.662, 17.638], [4.522, 4.413, 19.35], [4.465, 0.781, 17.819], [9.869, 2.054, 23.508], [9.816, 0.434, 19.737], [10.087, 8.283, 19.43], [4.195, 0.257, 14.075], [4.739, 8.982, 15.562], [6.391, 1.803, 17.216], [6.35, 8.303, 19.769], [3.662, 4.322, 14.78], [6.173, 1.104, 13.532], [2.867, 5.583, 19.902], [9.754, 2.296, 12.482], [4.93, 2.877, 12.858], [5.522, 3.469, 10.818], [8.075, 6.203, 13.661], [4.521, 6.813, 11.784], [1.506, 5.577, 15.164], [9.826, 6.788, 17.908], [2.69, 10.033, 11.804], [1.332, -0.069, 17.688], [6.961, 9.386, 10.641], [8.473, 8.244, 11.909]]}, "notes_on_the_results": {"known_limit": "Where our DFT code holds a lanthanide's 4f shell in the core, it uses pslibrary's PAW files with an added f projector. That projector was set by agreement with VASP, so a repeat in VASP isn't wholly independent. "}, "run_times": ["melt and quench of 2 cells with the learned potential PET-MAD, 64 runs (163 atoms): 3,008 to 5,317 s each on 4 vCPUs (AMD EPYC, Intel Xeon).", "r²SCAN relaxation in our DFT code, 128 runs (163 atoms): 132 to 800 s each on 16 vCPUs (AMD EPYC, Intel Xeon).", "HSE06 single point in our DFT code, 4 runs (163 atoms): 485 to 1,202 s each on 16 vCPUs (AMD EPYC, Intel Xeon)."]}